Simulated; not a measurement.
{"formula": "SnF4", "space_group": "I4/mmm", "property": "relaxed structure and ground state", "method": {"name": "optB86b-vdW", "program": "VASP 6.6.1", "in_general": "The crystal is relaxed with density functional theory in VASP, a plane-wave PAW code, using optB86b-vdW, a nonlocal van der Waals functional, with spin. DFT starts from a learned potential's guess (PET-MAD or PET-OMat) where that lies near the starting structure, and from the starting structure too where the guess goes far. A few collinear magnetic orders are tried wherever a moment survives, and the relaxation keeps the starting symmetry unless such an order lowers it. All this is at 0 K, for perfectly ordered crystals, without zero-point energy, spin–orbit coupling or a Hubbard U. VASP gives the energies, forces and stresses, and our own optimiser moves the atoms and the cell, with the stress corrected for the finite cutoff."}, "values": {"volume_Å3_per_atom": 13.4, "density_g_per_cm3": 4.83, "formation_energy_eV_per_atom": -2.47, "band_gap_eV": 3.23, "least_direct_gap_eV": 3.43, "magnetic_order": "none"}, "structure": {"cell": {"a": 4.117, "c": 7.904}, "sites": [["Sn", "2a", 0, 0, 0], ["F", "4c", 0, 0.5, 0], ["F", "4e", 0, 0, 0.2406]], "relaxed_in": "optB86b-vdW", "starting_structure": "a measured one from the Crystallography Open Database", "before_relaxation": {"space_group": "I4/mmm", "cell": {"a": 4.05, "c": 7.93}, "sites": [["Sn", "2a", 0, 0, 0], ["F", "4c", 0, 0.5, 0], ["F", "4e", 0, 0, 0.237]]}}, "measured": ["Measured at an unlisted temperature: a = 4.050 Å and c = 7.930 Å (Naturwissenschaften 49, 254, 1962; COD 1528582). The relaxed volume is 3.0% larger. In the measured cell, the relaxed fractional coordinates put every atom within 0.03 Å of its measured place."], "notes_on_the_results": {"notes": ["Relaxed SnF₄: space group I4/mmm, 5 atoms in the primitive cell, 13.40 Å³ per atom, 4.83 g/cm³", "Neighbours: Sn has 6 F (2 at 1.90 and 4 at 2.06 Å) [SnF₆ octahedron]. F1 has 2 Sn at 2.06 Å (180° apart). F2 has 1 Sn at 1.90 Å.", "The strongest bonds, judged by their lengths, form layers, and the shortest contact between those is F–F at 2.91 Å.", "Formation energy: −2.470 eV per atom, from white Sn (space group I4_1/amd; optB86b-vdW puts this form 23 meV per atom lower than grey Sn) and F₂ molecules.", "Magnetism: no moments survive from a start with parallel spins.", "Band gap (optB86b-vdW): 3.23 eV, indirect, from the zone-boundary point k = (0.5, 0.5, 0) to Γ. The least direct gap is 3.43 eV, at Γ. Here k is in the reciprocal axes of the conventional cell."]}, "run_times": {"this_calculation": ["VASP, optB86b-vdW single point (5 atoms, 75 k-points, spin-polarised, light settings): 22 s on 16 vCPUs (AMD EPYC).", "The learned potential PET-OMat, finite-difference Hessian to precondition DFT's relaxation, 2 runs (5 atoms): 9 to 14 s each on 4 vCPUs (Intel Xeon).", "VASP, optB86b-vdW relaxation, 2 runs (5 atoms, 3 steps): 48 s (75 k-points) and 64 s (7×7×7 k-mesh) on 16 vCPUs (AMD EPYC).", "VASP, optB86b-vdW single point with band energies (5 atoms, 128 k-points, bands at 98 k-points): 33 s on 16 vCPUs (AMD EPYC).", "Together these used 46 vCPU-minutes."]}}